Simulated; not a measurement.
{"fragment": "CH3CH2NH2", "formula": "C2H7N", "face": "CoSi₂(110)", "about": "Part of a network of reactions for the thermal atomic layer deposition of CoSi2 on itself. The slab was cut from the crystal at rev-vdW-DF2's lattice (a = 5.349 Å), and is 7.6 Å thick, with its lowest 60% of atoms held and Co and Si outermost. In rev-vdW-DF2 its surface energy is 16% above that of the lowest face that was tried, (111), at chemical potentials midway between those of the film's equilibria with its two neighbouring solids. In rev-vdW-DF2's tests of this slab with Cl, CO and an adatom, a finer k-mesh than the energies' moved an energy of adsorption by up to 0.03 eV (1.8%), a wider cell (where the site was the same) by 0.02 eV (1.3%), and more held layers by 0.03 eV (1.8%), where the percentages are of those energies' mean size.", "method": "Plane-wave PAW DFT. rev-vdW-DF2 made the structures and vibrations, from starts that learned potentials proposed, and r²SCAN+rVV10, optB88-vdW and RPBE are single points on those structures. optB88-vdW is close kin to rev-vdW-DF2, so their agreement shows little, and RPBE has no dispersion, so it binds large fragments too weakly. A star marks what is adsorbed. Each fragment is alone in its cell on a clean face, where a film that grows is crowded and rough. Energies are electronic, with no zero-point energy unless they say so. The slab is Co30Si60, with its lowest 54 atoms held, in a cell of 1.21 nm² by 25 Å, with a dipole correction. Its k-mesh is 2×2 shifted for structures and 3×3 shifted for energies, which are extrapolated from a Gaussian smearing of 0.2 eV. Each energy had a search for lower electronic states. rev-vdW-DF2's also tested for a magnet, and the other methods have spin only where it found one. Free molecules and solids were relaxed in rev-vdW-DF2 too, in cells and meshes of their own, and each method has one cutoff for them and the slab. Atoms count as bonded within 1.22 times the sum of their covalent radii plus 0.1 Å, and hollows of different stacking aren't told apart. Wavenumbers are with the slab held still, so by the reduced mass the stretch of a bond to one of its atoms is too low, by up to about half where that atom is much the lighter.", "search": "The learned potential PET-MAD relaxed 112 starts, which were made by docking it at random sites. It then tried 64 changes to the lowest. Another learned potential relaxed 144 more starts. DFT relaxed 5 of the proposed structures.", "known_errors": ["Against 9 binding energies of H, O and small molecules on Ru, Rh and Ir, derived from measurements, the mean absolute error was 0.33 eV (29% of the mean size) in rev-vdW-DF2, 0.49 (43%) in r²SCAN+rVV10, 0.33 (29%) in optB88-vdW and 0.29 (25%) in RPBE. In rev-vdW-DF2, all of them were too strong. RPBE's error is mostly that of NH₃ and two alkanes, which it binds too weakly or not at all. In rev-vdW-DF2, 7 differences between them of over 0.2 eV (0.61 on average) were 25% off, and 100% had the right sign. So rev-vdW-DF2 missed our pass mark (0.2 eV and 25%, with differences under 50% off and 85% right in sign). Trends between faces are barely tested. No measured case had a halogen, a precursor or a large ligand, or was on Mo or a compound.", "A random 75 early fragments were searched again, about three times as hard and from another seed. In rev-vdW-DF2 that found a state over 0.1 eV lower (3% of a mean formation energy) in 6 of them, by at most 0.8 eV. The larger ones among them had had about 50 to 65 starts on PET-MAD, where later ones have 112."], "adsorption_energy_eV": {"reaction": "CH3CH2NH2(g) → CH3CH2NH2*", "rev-vdW-DF2": -1.26, "r²SCAN+rVV10": -1.39, "optB88-vdW": -1.31, "RPBE": -0.56, "range": "0.83 eV, 73% of their mean size (0.13 eV without RPBE)", "signs": "agree"}, "formation_energy_eV": {"reaction": "2 CH4(g) + NH3(g) → CH3CH2NH2* + 2 H2(g)", "rev-vdW-DF2": 0.32, "r²SCAN+rVV10": 0.38, "optB88-vdW": 0.27, "RPBE": 1.29, "range": "1.02 eV, 181% of their mean size (0.11 eV without RPBE)", "signs": "agree"}, "desorption": {"about": "Whole, by detailed balance with an ideal gas, assuming that every collision sticks with no barrier, on 15 sites a nm². It may react sooner. The adsorbate's atoms vibrate harmonically on a rigid slab, with imaginary modes and those under 50 cm⁻¹ raised to that, which understates the entropy of what is loosely bound.", "°C": [200, 300, 400], "rev-vdW-DF2_zero_point_change_on_adsorbing_eV": 0.08, "free_energy_of_adsorption_at_10_Pa_eV": {"rev-vdW-DF2": [0.06, 0.32, 0.57], "r²SCAN+rVV10": [-0.07, 0.19, 0.44], "optB88-vdW": [0.01, 0.27, 0.52], "RPBE": [0.76, 1.01, 1.27]}, "log10_rate_constant_per_s": {"rev-vdW-DF2": [4.7, 6.8, 8.3], "r²SCAN+rVV10": [3.4, 5.7, 7.3], "optB88-vdW": [4.2, 6.4, 7.9], "RPBE": [12.1, 12.9, 13.5], "range": [8.7, 7.2, 6.2], "range_without_RPBE": [1.3, 1.1, 1.0]}}, "in_rev-vdW-DF2": {"bonded": "N to 1 Co", "bonds_to_the_slab_Å": {"N8–Co(s)": [2.09]}, "own_bonds_Å": {"C1–C5": 1.52, "C5–N8": 1.49}, "bader_charge_e": 0.1, "bader_charges_e": {"C1": 0.02, "C5": 0.31, "N8": -0.98}, "work_function_eV": {"clean": 5.09, "with_it": 4.23}, "d_band_centre_of_the_bonded_atoms_when_clean_eV": -1.17, "largest_move_of_a_slab_atom_Å": 0.19, "wavenumbers_cm-1": "37 72 108 123 182 241 348 391 592 783 858 996 1016 1048 1161 1219 1284 1357 1376 1433 1437 1456 1575 2923 2934 2968 3002 3019 3322 3393", "poses_and_their_eV_above_it_on_the_structures_mesh": [["N to 1 Co", 0.0], ["N to 1 Si", 0.13]], "structure_Å": "C1 0.00 0.00 3.27; H2 -0.46 -0.16 2.28; H3 -0.36 0.97 3.66; H4 -0.36 -0.79 3.95; C5 1.51 -0.03 3.18; H6 1.96 0.11 4.19; H7 1.87 -1.00 2.80; N8 2.03 1.02 2.27; H9 3.04 1.13 2.42; H10 1.62 1.92 2.53; Co(s) 1.86 0.87 0.19"}, "run_times": ["a search for a fragment's poses with the learned potential PET-MAD (100 atoms): 921 s on 16 vCPUs (AMD EPYC).", "relaxations with a learned potential, and not DFT (100 atoms): 26 s on one shared H100.", "rev-vdW-DF2 relaxation of a slab, 6 runs (90 to 100 atoms): 25 to 306 s each on 16 vCPUs (AMD EPYC, Intel Xeon).", "rev-vdW-DF2 single point on a slab, with a search for lower electronic states, 3 runs (90 to 100 atoms): 59 to 603 s each on 16 vCPUs (AMD EPYC, Intel Xeon).", "r²SCAN+rVV10 single point on a slab, with a search for lower electronic states, 2 runs (90 to 100 atoms): 132 to 231 s each on 16 vCPUs (AMD EPYC, Intel Xeon).", "optB88-vdW single point on a slab, with a search for lower electronic states, 2 runs (90 to 100 atoms): 62 to 154 s each on 16 vCPUs (AMD EPYC, Intel Xeon).", "RPBE single point on a slab, with a search for lower electronic states, 2 runs (90 to 100 atoms): 38 to 154 s each on 16 vCPUs (AMD EPYC, Intel Xeon).", "rev-vdW-DF2 force constants of an adsorbate by finite differences in the DFT code, 2 runs (100 atoms): 409 to 627 s each on 16 vCPUs (AMD EPYC)."]}